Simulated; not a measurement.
{"formula": "Cu2BeSiSe4", "space_group": "I-42m", "property": "electronic permittivity and Born charges", "method": {"name": "HSE06 perturbation theory, with the ions held, on the structure from r²SCAN", "program": "dft", "known_error": "In our tests of HSE06 on 19 crystals without moments, the electronic permittivity was typically 2% from the measured one, and at worst 35% too low."}, "notes": ["Those differ slightly, which adds to the error of any difference between the runs, and can by itself fail a check.", "The indices and the reflectance, at normal incidence, hold well below the gap and above the vibrations, and the polarisability is by Clausius and Mossotti's relation. A single permittivity is a mean over directions, and the single index and the reflectance follow from the mean electronic permittivity. The principal indices are listed lowest first, and the birefringence is their spread.", "Tensors have x along a and y in the plane of a and b, and a Born tensor is that of the atom at its site's listed position, with a row for each direction of the field.", "The structure's stability wasn't tested in HSE06.", "The remaining notes are on the crystal's structure and ground state.", "Another structure of this formula, one from our own calculations in space group I-4, lies 34 meV per atom below the crystal.", "r²SCAN puts Cu's and Ag's filled d levels too high, so such a compound's gap is typically 0.6 to 1.1 eV too narrow, and can close."], "caution": "Some of these results are doubtful; see the notes after them.", "structure": {"cell": {"a": 5.312, "c": 11.176}, "sites": [["Cu", "4d", 0, 0.5, 0.25], ["Be", "2a", 0, 0, 0], ["Si", "2b", 0, 0, 0.5], ["Se", "8i", 0.247, 0.247, 0.1187]], "relaxed_in": "r²SCAN", "starting_structure": "a calculated one, made by putting other elements into a structure from the Materials Project or the Crystallography Open Database and relaxing it with the learned potential PET-OMat"}, "values": {"electronic_permittivity": 7.02, "refractive_index": 2.65, "principal_refractive_indices": [2.617, 2.617, 2.713], "birefringence": 0.096, "reflectance_below_the_gap": 0.204, "electronic_polarisability_Å3_per_formula_unit": 25.1, "electronic_permittivity_tensor": [[6.85, 0, 0], [0, 6.85, 0], [0, 0, 7.36]], "born_charges_e": [{"site": "Cu", "mean": 0.78, "tensor": [[0.72, 0.03, 0], [-0.03, 0.72, 0], [0, 0, 0.9]]}, {"site": "Be", "mean": 1.82, "tensor": [[2.11, 0, 0], [0, 2.11, 0], [0, 0, 1.25]]}, {"site": "Si", "mean": 2.67, "tensor": [[2.76, 0, 0], [0, 2.76, 0], [0, 0, 2.5]]}, {"site": "Se", "mean": -1.52, "tensor": [[-1.58, -0.63, -0.01], [-0.63, -1.58, -0.01], [0.14, 0.14, -1.39]]}]}, "ground_state": {"method": "r²SCAN", "program": "dft", "energy_above_hull_meV_per_atom": 37, "magnetic_order": "none"}, "notes_on_the_results": {"notes": ["The field's k-mesh was a little too coarse. So HSE06's response is corrected by two thirds of the change that r²SCAN shows from that mesh to a converged one, since HSE06's electronic permittivity changed by about that share in our tests. Uncorrected, the mean electronic permittivity is 6.77.", "Where the gap without exact exchange is narrow or closed, as it is here, HSE06's electronic permittivity can be far off."]}, "run_times": {"this_property": ["HSE06 single point (8 atoms, 75 k-points): 16 s on 16 vCPUs (AMD EPYC).", "HSE06 DFPT permittivity and Born charges with their ground state (8 atoms, 75 k-points): 11 min on 16 vCPUs (AMD EPYC).", "r²SCAN DFPT permittivity and Born charges with their ground state (8 atoms, 75 k-points): 2.7 min on 4 vCPUs (AMD EPYC).", "r²SCAN DFPT permittivity and Born charges with their ground state (8 atoms, 147 k-points, 9×9×9 k-mesh for the density and further k-points of its own for the field's response): 42 s on 16 vCPUs (AMD EPYC).", "Together these used 3.5 vCPU-hours."]}}